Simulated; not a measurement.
{"material": "amorphous SiO₂/largely crystalline HfO₂ with an oxide layer of 75% Pb and 25% Ta", "family": "dipole layers between amorphous silica and largely crystalline hafnia", "design": {"dopant": "Pb", "codopant": "Ta", "share": 25}, "added_cations_1e14_per_cm2": {"Pb": 5.44, "Ta": 1.81}, "method": "Learned potentials made this structure. NEP89 quenched the two films, and PET-MAD relaxed them, and then, with every mass set to 25 u, melted the middle of the stack at 5000 K, held it at 3200 K for 4.5 ps, cooled it to 1400 K in 9 ps and then to 100 K, and relaxed it. r²SCAN at 500 eV (PAW, Γ point, dipole correction) then relaxed it for up to 12 steps, towards 0.12 eV/Å. Atoms tagged 0 stayed where the potentials put them, and those tagged 2 moved as one body. The undoped stacks' and crystalline oxides' values were calculated beforehand in the DFT code, with the same PAW files. A threshold shift is the vacuum step of a blank, which is the same stack with a layer of HfO₂, less this stack's.", "check_against_measurements": "This method missed its check: for six elements, differences between mean shifts were 0.32 V off, where 0.25 was allowed and predicting no change gives 0.44. That supports a large change's direction, and not its size. The other quantities are unchecked. No measured shift was compared for Pb.", "limits": "There is no silicon channel, gate metal or fixed charge, and the layer was put at the interface by hand. The potentials have no explicit long-range electrostatics. PET-MAD's energies favour large dipoles more than r²SCAN's do, so it probably exaggerates differences between layers. The slab's free faces can set its gap. The melt's height is fixed by an assumed volume for each oxide, which the added thickness mostly repeats.", "note": "This is one small glass. Its step scatters from glass to glass by 0.6 to 1.2 V, depending on the layer, so only the mean of many is a prediction. A state's shares are as the DFT code divides it among the atoms, and another division would give other shares.", "zero_of_the_shifts": "The blank only adds HfO₂ to HfO₂, which should shift nothing, yet its vacuum step lies 0.26 ± 0.05 V from that of the stack with no layer, for an unknown cause. So the zero of these shifts is unsure by about that much, and those from the blank were mostly more negative than the measured ones.", "threshold_shift_of_all_cells_V": {"mean": -0.718, "standard_error": 0.073, "cells": 128, "mean_from_the_stack_with_no_layer": -0.453}, "r2SCAN": {"vacuum_step_hafnia_less_silica_eV": -1.356, "slab_gap_eV": 3.724, "highest_filled_state_shares": {"Si": 0.01, "O": 0.76, "Hf": 0.04, "Pb": 0.19, "Ta": 0.0}, "lowest_empty_state_shares": {"Si": 0.01, "O": 0.37, "Hf": 0.04, "Pb": 0.41, "Ta": 0.16}, "threshold_shift_V": 0.505, "largest_force_left_eV_per_angstrom": 0.118, "dopants": {"Pb": {"effective_coordination_number": 3.64, "oxygen_bond_angstrom": 2.369, "share_of_its_oxygens_on_Si": 0.3, "share_of_its_oxygens_on_Hf": 0.75}, "Ta": {"effective_coordination_number": 5.09, "oxygen_bond_angstrom": 1.941, "share_of_its_oxygens_on_Si": 0.3, "share_of_its_oxygens_on_Hf": 0.7}}, "Si_O_Si_bridges": 41, "oxygens_on_one_Si": 14, "O_O_bonds": 0}, "structure_from_the_learned_potentials": {"cell_angstrom": [10.5, 10.5, 30.0], "elements": "Si O Si O O O O O O Si O O O O Si Si O Si O Si O O O O Si O Si Si O O Si O O Si Si Si O O O Si O Si O O O Si Si Si Si O O O O O O O O O O O Si Si O O Si O O Si O O O O O O O Hf Hf O O Hf O O O Hf O O Hf O Hf O O Hf O Hf O O Hf Hf O O Hf O O Hf O O O O Hf Hf Hf O O O O O Hf O Hf O O O O O O O O Hf Hf O O O Hf Hf Hf O O O O O O Hf Hf O O Pb Ta O O Pb Pb O Pb O O Pb Ta O O Pb O O O", "tags": "0001010000110101000111100111100111110110010100100001100100011101111000111121211111212121212121111122121121212222111221222221121112212212122212221111111111111111111", "positions_angstrom": [[9.522, 5.212, 6.648], [1.116, 10.161, 7.858], [8.882, 2.516, 6.641], [0.506, 10.1, 12.086], [2.77, 6.05, 5.816], [3.709, 5.948, 13.956], [8.828, 3.955, 5.864], [6.67, 3.954, 9.214], [2.35, 8.626, 5.933], [1.227, 9.735, 6.269], [0.68, 9.237, 14.578], [5.66, 7.026, 15.329], [7.623, 1.512, 6.374], [4.557, 8.294, 10.298], [9.323, 7.994, 6.588], [3.354, 4.498, 9.409], [2.025, 3.406, 5.553], [4.542, 7.228, 9.099], [2.175, 1.933, 7.604], [10.278, 1.683, 17.332], [8.895, 1.227, 10.673], [0.61, 1.914, 9.56], [9.305, 0.399, 13.939], [5.944, 7.46, 8.28], [6.15, 8.318, 6.9], [4.68, 10.464, 11.878], [10.092, 9.587, 13.366], [10.071, 7.831, 9.715], [2.312, 0.171, 10.088], [8.635, 5.38, 8.016], [1.447, 2.0, 6.146], [6.909, 10.142, 10.742], [6.043, 2.13, 11.125], [7.923, 1.25, 14.205], [4.477, 7.334, 14.266], [9.98, 2.439, 10.622], [1.71, 0.561, 5.426], [4.215, 3.115, 9.647], [5.063, 8.024, 12.903], [3.375, 7.465, 6.384], [9.518, 6.581, 5.805], [6.142, 0.633, 11.754], [7.717, 8.217, 6.48], [4.367, 5.746, 9.694], [3.365, 7.484, 8.009], [2.111, 4.739, 6.529], [1.605, 9.486, 11.051], [8.258, 4.146, 8.991], [6.875, 0.624, 7.54], [3.033, 4.495, 7.825], [9.944, 7.774, 8.094], [6.778, 0.685, 13.21], [0.234, 2.654, 12.079], [5.924, 9.937, 6.992], [8.842, 2.826, 8.239], [9.207, 9.101, 10.237], [4.935, 7.755, 5.929], [0.576, 4.932, 7.028], [10.242, 9.147, 5.899], [1.094, 8.302, 10.1], [8.318, 10.373, 9.99], [5.756, 2.68, 9.624], [5.98, 1.523, 8.532], [9.629, 6.535, 10.502], [4.305, 8.887, 11.767], [9.129, 3.842, 10.37], [9.192, 8.322, 13.149], [1.67, 0.915, 8.756], [10.326, 1.927, 6.269], [8.086, 10.448, 8.385], [2.194, 4.394, 10.496], [2.719, 8.877, 12.056], [3.194, 6.336, 18.716], [10.198, 5.101, 13.94], [1.448, 4.615, 24.57], [10.262, 3.198, 14.076], [8.453, 6.06, 23.04], [8.604, 1.066, 20.892], [9.806, 0.109, 17.551], [1.213, 10.178, 19.038], [1.621, 4.037, 17.277], [0.073, 6.242, 18.789], [6.696, 2.224, 22.564], [10.0, 2.691, 20.575], [1.441, 2.171, 24.507], [1.31, 3.483, 20.202], [3.196, 3.467, 24.146], [5.228, 10.13, 17.273], [6.698, 3.474, 24.15], [7.06, 9.21, 19.395], [4.951, 9.866, 24.566], [3.052, 2.104, 20.269], [10.194, 7.467, 22.549], [3.268, 7.365, 20.462], [4.52, 2.394, 15.374], [3.914, 2.107, 17.817], [8.435, 0.194, 19.138], [5.148, 10.365, 19.3], [6.701, 10.194, 22.753], [8.453, 9.872, 24.564], [6.562, 7.401, 20.309], [3.201, 4.938, 22.754], [1.861, 3.432, 14.635], [10.322, 7.416, 20.351], [10.197, 10.193, 22.743], [3.781, 3.914, 19.591], [3.195, 2.217, 22.558], [1.359, 1.536, 17.747], [4.951, 0.808, 23.044], [10.2, 8.721, 24.132], [1.448, 0.805, 23.032], [10.189, 2.221, 22.552], [1.248, 1.016, 20.762], [1.526, 6.174, 20.936], [8.417, 6.784, 20.78], [8.449, 2.179, 24.516], [4.951, 6.056, 23.043], [3.489, 8.457, 14.965], [3.202, 8.719, 24.136], [6.711, 7.472, 22.558], [3.204, 7.465, 22.554], [3.202, 10.19, 22.746], [4.945, 4.618, 24.574], [3.865, 4.635, 16.479], [4.794, 8.678, 20.328], [1.45, 7.424, 24.502], [4.865, 1.24, 20.857], [1.625, 5.052, 18.996], [5.796, 1.725, 16.851], [8.46, 7.428, 24.515], [6.7, 4.945, 22.761], [3.152, 0.24, 19.303], [8.448, 0.812, 23.038], [1.45, 6.052, 23.036], [4.838, 4.959, 18.214], [4.943, 2.174, 24.52], [6.682, 1.243, 18.752], [4.956, 7.425, 24.513], [8.45, 4.622, 24.571], [10.199, 4.939, 22.75], [5.008, 6.178, 20.939], [6.706, 8.722, 24.142], [10.196, 3.468, 24.142], [1.451, 9.866, 24.557], [6.124, 6.583, 18.488], [8.669, 6.297, 12.459], [2.786, 2.685, 16.399], [9.442, 2.23, 18.646], [8.649, 3.984, 20.841], [6.626, 3.277, 20.491], [1.715, 5.672, 15.233], [1.703, 8.574, 20.141], [2.566, 2.82, 11.968], [1.788, 9.142, 17.338], [8.3, 2.775, 13.842], [5.499, 4.47, 14.871], [2.161, 9.603, 15.617], [7.312, 1.097, 15.694], [9.856, 9.287, 19.712], [6.708, 8.36, 16.758], [10.071, 2.418, 15.951], [2.434, 0.901, 15.463], [6.176, 3.672, 17.379]]}, "structure_after_r2SCAN": {"cell_angstrom": [10.5, 10.5, 30.0], "elements": "Si O Si O O O O O O Si O O O O Si Si O Si O Si O O O O Si O Si Si O O Si O O Si Si Si O O O Si O Si O O O Si Si Si Si O O O O O O O O O O O Si Si O O Si O O Si O O O O O O O Hf Hf O O Hf O O O Hf O O Hf O Hf O O Hf O Hf O O Hf Hf O O Hf O O Hf O O O O Hf Hf Hf O O O O O Hf O Hf O O O O O O O O Hf Hf O O O Hf Hf Hf O O O O O O Hf Hf O O Pb Ta O O Pb Pb O Pb O O Pb Ta O O Pb O O O", "tags": "0001010000110101000111100111100111110110010100100001100100011101111000111121211111212121212121111122121121212222111221222221121112212212122212221111111111111111111", "positions_angstrom": [[9.522, 5.212, 6.648], [1.116, 10.161, 7.858], [8.882, 2.516, 6.641], [0.536, 10.134, 12.0], [2.77, 6.05, 5.816], [3.822, 6.029, 13.685], [8.828, 3.955, 5.864], [6.67, 3.954, 9.214], [2.35, 8.626, 5.933], [1.227, 9.735, 6.269], [0.768, 9.244, 14.434], [5.781, 6.994, 15.125], [7.623, 1.512, 6.374], [4.545, 8.371, 10.222], [9.323, 7.994, 6.588], [3.352, 4.503, 9.412], [2.025, 3.406, 5.553], [4.542, 7.228, 9.099], [2.175, 1.933, 7.604], [10.364, 1.776, 17.081], [8.896, 1.239, 10.668], [0.59, 1.898, 9.517], [9.37, 0.445, 13.851], [5.944, 7.46, 8.28], [6.15, 8.318, 6.9], [4.688, 10.545, 11.831], [10.135, 9.625, 13.287], [10.101, 7.844, 9.708], [2.356, 0.187, 10.061], [8.635, 5.38, 8.016], [1.447, 2.0, 6.146], [6.927, 10.147, 10.739], [6.087, 2.163, 11.109], [8.021, 1.334, 14.083], [4.606, 7.38, 14.083], [9.988, 2.443, 10.583], [1.71, 0.561, 5.426], [4.222, 3.123, 9.632], [5.211, 8.124, 12.762], [3.375, 7.465, 6.384], [9.518, 6.581, 5.805], [6.174, 0.668, 11.734], [7.717, 8.217, 6.48], [4.368, 5.757, 9.711], [3.365, 7.484, 8.009], [2.111, 4.739, 6.529], [1.651, 9.5, 11.009], [8.258, 4.146, 8.991], [6.875, 0.624, 7.54], [3.033, 4.495, 7.825], [9.944, 7.774, 8.094], [6.819, 0.716, 13.187], [0.296, 2.665, 11.999], [5.924, 9.937, 6.992], [8.842, 2.826, 8.239], [9.24, 9.117, 10.224], [4.935, 7.755, 5.929], [0.576, 4.932, 7.028], [10.242, 9.147, 5.899], [1.132, 8.306, 10.076], [8.336, 10.378, 9.986], [5.756, 2.687, 9.613], [5.98, 1.523, 8.532], [9.666, 6.553, 10.503], [4.348, 8.966, 11.691], [9.138, 3.848, 10.359], [9.19, 8.388, 13.09], [1.67, 0.915, 8.756], [10.326, 1.927, 6.269], [8.086, 10.448, 8.385], [2.209, 4.391, 10.512], [2.768, 8.91, 12.027], [3.234, 6.491, 18.372], [10.213, 5.251, 13.801], [1.492, 4.716, 24.24], [10.309, 3.354, 13.89], [8.498, 6.162, 22.71], [8.674, 1.134, 20.576], [9.934, 0.196, 17.287], [1.247, 10.247, 18.766], [1.688, 4.148, 16.972], [0.135, 6.343, 18.46], [6.741, 2.326, 22.234], [10.028, 2.79, 20.259], [1.486, 2.273, 24.177], [1.325, 3.583, 19.878], [3.241, 3.569, 23.816], [5.291, 10.257, 17.006], [6.742, 3.576, 23.82], [7.103, 9.311, 19.097], [4.996, 9.967, 24.236], [3.075, 2.204, 19.858], [10.239, 7.568, 22.219], [3.314, 7.477, 20.138], [4.576, 2.455, 15.168], [3.956, 2.22, 17.626], [8.489, 0.278, 18.831], [5.189, 10.457, 19.026], [6.746, 10.296, 22.423], [8.498, 9.974, 24.234], [6.614, 7.51, 20.005], [3.246, 5.04, 22.424], [1.946, 3.526, 14.352], [10.363, 7.493, 20.028], [10.242, 10.295, 22.413], [3.744, 4.092, 19.263], [3.24, 2.319, 22.228], [1.444, 1.671, 17.52], [4.996, 0.91, 22.714], [10.246, 8.822, 23.802], [1.493, 0.907, 22.702], [10.234, 2.322, 22.222], [1.292, 1.115, 20.429], [1.587, 6.258, 20.61], [8.46, 6.862, 20.464], [8.494, 2.28, 24.186], [4.996, 6.158, 22.713], [3.648, 8.493, 14.819], [3.247, 8.821, 23.806], [6.756, 7.574, 22.228], [3.249, 7.567, 22.224], [3.248, 10.292, 22.416], [4.99, 4.719, 24.244], [3.927, 4.736, 16.183], [4.846, 8.776, 20.063], [1.495, 7.526, 24.172], [4.881, 1.376, 20.525], [1.692, 5.157, 18.701], [5.874, 1.847, 16.642], [8.505, 7.53, 24.185], [6.745, 5.046, 22.431], [3.197, 0.283, 19.003], [8.493, 0.914, 22.708], [1.495, 6.153, 22.706], [4.873, 5.116, 17.917], [4.988, 2.276, 24.19], [6.725, 1.362, 18.524], [5.001, 7.526, 24.183], [8.495, 4.724, 24.241], [10.244, 5.04, 22.42], [5.058, 6.271, 20.591], [6.751, 8.824, 23.812], [10.241, 3.57, 23.812], [1.496, 9.967, 24.227], [6.178, 6.743, 18.159], [8.646, 6.37, 12.422], [2.849, 2.758, 16.157], [9.468, 2.319, 18.343], [8.671, 4.072, 20.524], [6.636, 3.4, 20.158], [1.846, 5.792, 14.999], [1.725, 8.666, 19.883], [2.645, 2.81, 11.987], [1.888, 9.205, 17.109], [8.371, 2.842, 13.629], [5.583, 4.532, 14.578], [2.285, 9.65, 15.404], [7.468, 1.268, 15.599], [9.877, 9.349, 19.405], [6.802, 8.419, 16.511], [10.171, 2.522, 15.711], [2.497, 0.964, 15.243], [6.212, 3.8, 17.148]]}, "run_times": ["melt and quench of 2 cells with the learned potential PET-MAD, 64 runs (163 atoms): 2,686 to 6,185 s each on 4 vCPUs (AMD EPYC).", "r²SCAN relaxation, 128 runs (163 atoms): 104 to 767 s each on 16 vCPUs (AMD EPYC, Intel Xeon).", "HSE06 single point, 4 runs (163 atoms): 394 to 766 s each on 16 vCPUs (AMD EPYC, Intel Xeon)."]}